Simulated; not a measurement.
{"formula": "RhGeTe3", "space_group": "R-3", "property": "point defect", "of": {"defect": "Br on Te's site"}, "method": {"name": "r²SCAN+rVV10 supercell at one k-point, searched from several starting structures in PBEsol, corrected for its size, and set against HSE06's band edges", "program": "VASP 6.6.1, with our DFT code for the band edges and the permittivity, and pydefect 0.10.1 for the correction"}, "notes": ["Charges from +1 to −1 were calculated, in a supercell of 50 atoms whose images lie 10.3 Å apart. There, at one mean-value k-point, away from Γ, VASP relaxed twelve defect structures with PBEsol, and then, with r²SCAN+rVV10, the best at each charge that the defect held. A relaxation stops, often at its first step in the second functional, once it is predicted to gain under 4 meV more in the first or 8 meV in the second, and that gain is counted. One that runs out of steps may have up to 50 meV left. The size correction (after Kumagai and Oba) uses a static permittivity of 12 to 21 by axis.", "Br₂ is taken as no richer than at 1000 K and 1 bar, and all else is at 0 K.", "Only the nearest neighbours are listed, so longer bonds may be left out.", "The remaining notes are on the crystal's structure and ground state.", "With spin–orbit coupling a gap in r²SCAN+rVV10 is usually too narrow, so it needn't be nearer the real one than the gap without."], "caution": "The crystal's structure or ground state is in some doubt; see the notes after the results.", "structure": {"cell": {"a": 6.815, "c": 19.986}, "sites": [["Rh", "6c", 0, 0, 0.1652], ["Ge", "6c", 0, 0, 0.4403], ["Te", "18f", 0.0042, 0.3801, 0.4192]], "relaxed_in": "r²SCAN+rVV10", "starting_structure": "a calculated one from the Alexandria database"}, "values": {"host_band_gap_eV": 0.6, "stable_charges": [1, -1], "transition_levels": [{"charges": "+1/-1", "above_valence_band_eV": 0.4, "below_conduction_band_eV": 0.19}], "formation_energy_with_fermi_level_at_valence_band_top_eV": {"+1": 1.17, "0": 1.73, "-1": 1.98}, "formation_energy_with_fermi_level_in_mid_gap_eV": 1.47, "growth_for_these_energies": {"favours_the_defect": "most", "chemical_potentials_from_elements_at_0_K_eV": {"Br": -1.08, "Te": 0.0}, "in_equilibrium_with": ["the phases into which the crystal would decompose, in its place", "Br₂ gas at 1000 K and 1 bar", "solid GeTe from Alexandria", "solid Rh₃Te₈ from the Materials Project", "solid Rh₂Ge₃Te₃ from our own calculations"]}, "capture_of_a_carrier": {"charge_before": 0, "captures": "electron", "zero_phonon_line_eV": 0.36, "relaxation_energy_eV": 0.15, "mean_phonon_energy_meV": 13, "huang_rhys_factor": 11.6, "classical_barrier_to_nonradiative_capture_eV": 0.07, "emission_peak_if_radiative_eV": 0.21, "emission_width_at_300_K_eV": 0.21}}, "ground_state": {"method": "r²SCAN+rVV10", "program": "our DFT code", "energy_above_hull_meV_per_atom": 26, "magnetic_order": "none"}, "notes_on_the_results": {"notes": ["Aligned by the mean electrostatic potential, HSE06's valence-band top lies 0.14 eV below r²SCAN+rVV10's, and its conduction-band bottom 0.16 eV above r²SCAN+rVV10's, whose gap is 0.30 eV with the supercell's settings. These values leave out spin–orbit coupling, which narrows the ground state's gap by 0.20 eV. Unless it is said below, a deep level stays put while those edges move, so its depth changes by that edge's shift.", "The level (+1/−1) takes more than one electron at once (negative U), and there the charge 0 lies 0.16 eV higher.", "At a charge of +1, it has 1 Ge at 2.52 Å and 2 Rh at 2.75 Å, where Te had 1 Ge at 2.61 Å and 2 Rh at 2.68 Å, and lies 0.3 Å off the site. At a charge of −1, it has 2 Rh at 2.59 Å and 1 Ge at 2.89 Å, where Te had 1 Ge at 2.61 Å and 2 Rh at 2.68 Å, and lies 0.3 Å off the site.", "These energies put the crystal 26 meV per atom above its competing phases of other formulas, which is within the functional's error, so it is taken as level with them, which narrows the chemical potentials' range or fixes them.", "At a charge of 0 the defect can capture an electron from the conduction-band bottom, which frees 0.36 eV. The atoms then move, by 4.1 amu^½ Å in mass-weighted distance, and give 0.15 eV to phonons, so the emission peaks at 0.21 eV. By the forces that set off that motion, the phonons' mean energy is 13 meV, and so the Huang–Rhys factor is 12. That makes the band 0.10 eV wide at half its height in the cold, and 0.21 eV at 300 K. The two states' parabolas cross 0.07 eV up, which is the classical barrier to capture without light. Any error in HSE06's gap passes into these energies. This capture is at the level (0/−1), 0.24 eV above the valence-band top and 0.36 eV below the conduction-band bottom. That isn't among the levels above, since the state at a charge of 0 misses being stable by 0.16 eV where it comes nearest. In that state, with one unpaired electron and 62% of the atoms' spin on one Ge, two Te and one Br, it has 2 Rh at 2.63 Å and 1 Ge at 2.76 Å, where Te had 1 Ge at 2.61 Å and 2 Rh at 2.68 Å. Stiff modes rule the phonons' mean energy, so the Huang–Rhys factor is a lower bound. In our tests in GaN, this method's emission peaks were 0.15 to 0.9 eV too low.", "The remaining notes are on the crystal's structure and ground state.", "In r²SCAN+rVV10, a gap as narrow as this crystal's is often half the real one, or less."], "on_the_method": {"known_error": "Twenty donors' levels were 0.15 eV from measured ones on average, but the seven deeper than 0.1 eV were 0.4 off and the worst 1.4; formation energies were 0.5 eV off for Schottky and Frenkel pairs, nearly all in halides, and a like calculation of neutral oxygen vacancies was 0.8 eV off."}}, "run_times": {"this_property": ["Our DFT code, r²SCAN single point, 2 runs (10 atoms): 9 s (50 k-points) and 17 s (196 k-points) on 4 vCPUs (AMD EPYC).", "Our DFT code, r²SCAN single point with band energies (10 atoms, 98 k-points, bands at 91 k-points): 9 s on 16 vCPUs (AMD EPYC).", "Our DFT code, r²SCAN single point with band energies, 4 runs (10 atoms, 98 k-points): from 13 s (bands at 15 k-points) to 21 s (bands at 45 k-points) on 4 vCPUs (AMD EPYC), summing to 65 s.", "Our DFT code, HSE06 single point with band energies (10 atoms, 4×4×4 k-mesh, bands at 3 k-points): 2.5 min on 16 vCPUs (Intel Xeon).", "Our DFT code, HSE06 single point (10 atoms, 4×4×4 k-mesh): 84 s on 16 vCPUs (Intel Xeon).", "Our DFT code, r²SCAN single point with band energies (10 atoms, 81 k-points, bands at 4 k-points): 15 s on 4 vCPUs (Intel Xeon).", "Our DFT code, r²SCAN DFPT Γ-point phonons, permittivity and Born charges with their ground state (10 atoms, 196 k-points, further k-points of its own for the field's response): 5.4 min on 16 vCPUs (Intel Xeon).", "pydefect, finite-size charge corrections, 13 runs: 2 to 3 s each on 4 vCPUs (AMD EPYC), summing to 27 s.", "Its runs, timed or not, include those on the perfect crystal, and any on an element, but not those behind its hull of competing phases."]}}